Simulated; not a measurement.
{"formula": "Pb7Cl2F12", "space_group": "P-6", "property": "quasiparticle band gap", "method": {"name": "G₀W₀ from r²SCAN, without phonons or spin–orbit coupling, but for the values that name the coupling", "program": "dft", "known_error": "In our tests on nine simple compounds of Tl, Pb or Bi, G₀W₀ from r²SCAN was 0.3 eV too wide on average with spin–orbit coupling."}, "notes": ["For the gap with spin–orbit coupling, each band edge is moved as the coupling moves it in r²SCAN.", "Excitons absorb light below this gap: in our calculations on halides by 0.1 eV in a network with a narrow gap, as in PbI₂, and by 0.5 to 2.3 eV where the gap is wide or the complexes are separate, as in NaCl, LiF and Cs₂TiBr₆.", "The DFT code gives the quasiparticle levels, and our own scripts extrapolate them in plane waves and k-points and interpolate them onto a denser mesh of k-points."], "caution": "Some of these results are doubtful; see the notes after them.", "structure": {"cell": {"a": 10.253, "c": 3.972}, "sites": [["Pb", "1a", 0, 0, 0], ["Pb", "3j", 0.4147, 0.1069, 0], ["Pb", "3k", 0.1132, 0.7143, 0.5], ["Cl", "1c", "1/3", "2/3", 0], ["Cl", "1f", "2/3", "1/3", 0.5], ["F", "3j", 0.1135, 0.278, 0], ["F", "3j", 0.432, 0.3836, 0], ["F", "3k", 0.0374, 0.4254, 0.5], ["F", "3k", 0.2073, 0.1302, 0.5]], "relaxed_in": "r²SCAN", "starting_structure": "a measured one from the Crystallography Open Database"}, "values": {"band_gap_eV": 6.56, "gap_type": "indirect, but nearly direct", "valence_top_at": "A", "conduction_bottom_at": "M", "least_direct_gap_eV": 6.62, "least_direct_gap_at": "A", "numerical_error_eV": 0.1, "quasiparticle_weight_at_valence_top": 0.79, "quasiparticle_weight_at_conduction_bottom": 0.84, "gap_between_the_same_states_in_r²SCAN_eV": 4.68, "gap_between_the_same_states_with_bare_exchange_eV": 12.2, "band_gap_with_spin_orbit_eV": 6.15, "least_direct_gap_with_spin_orbit_eV": 6.18}, "ground_state": {"method": "r²SCAN", "program": "dft", "energy_above_hull_meV_per_atom": 0, "band_gap_eV": 4.68, "band_gap_with_spin_orbit_eV": 4.23, "magnetic_order": "none"}, "notes_on_the_results": {"notes": ["Other k-points, in another valley or along a flat band, lie so near an edge in energy that whether the gap is direct is too close to tell. Taken at face value, the valence band is 0.05 eV lower at L than at A.", "On 20 k-points, with the screening and the empty bands cut off at 100 eV, G₀W₀'s gap is an unconverged 6.16 eV. Extrapolating the mesh, from 3 and 20 points, changes that by 0.00 eV. Extrapolating the basis, by runs with harder PAW files and cutoffs of up to 260 eV on a coarser mesh, and by a remainder that is fitted to higher cutoffs in small cells, changes it by +0.40 eV. An edge lies between the mesh's points, where the correction is interpolated. The numerical error is about ±0.10 eV, mostly from the basis."]}, "run_times": {"this_property": ["G₀W₀@r²SCAN quasiparticle energies with their ground state, 3 runs (21 atoms): from 39 s (2 k-points, 919 bands, 100 eV screening cutoff) to 66 s (2 k-points, 1,009 bands, 105 eV screening cutoff) on 4 vCPUs (Intel Xeon), summing to 2.6 min.", "G₀W₀@r²SCAN quasiparticle energies with their ground state, 3 runs (21 atoms): from 52 s (2 k-points, 1,866 bands, 165 eV screening cutoff) to 1.8 min (2 k-points, 3,568 bands, 260 eV screening cutoff) on 16 vCPUs (Intel Xeon), summing to 4.5 min.", "r²SCAN single point with band energies, 2 runs (21 atoms, 54 k-points): 19 s (bands at 5 k-points) and 24 s (bands at 1 k-point) on 4 vCPUs (Intel Xeon).", "r²SCAN+SOC single point with band energies (21 atoms, 54 k-points, with a search for the band edges over many further k-points): 74 s on 16 vCPUs (Intel Xeon).", "Together these used 1.7 vCPU-hours."]}}